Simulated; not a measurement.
{"formula": "MnSn4Te5", "space_group": "I4", "property": "surface energy and band edges", "of": {"face": "(1 1 0)", "terminations": ["Te, with Sn at 0.14 Å beneath it as cut", "Sn, with Te at 0.08 Å beneath it as cut"]}, "method": {"name": "r²SCAN+rVV10 on a slab, with HSE06 for the band edges that are marked so", "program": "dft", "known_error": "Magnets with a gap are untested, and on ten faces of other crystals ionisation energies were on average 0.8 eV too low in r²SCAN and 0.4 eV off in HSE06, and up to 1.7 and 1.1 too low."}, "notes": ["The slab was started in the crystal's magnetic order, and no other was tried at the face.", "The moments are sizes, for each element's outermost atoms, however deep those lie. Each is within a sphere whose radius is about 0.4 of its atom's shortest bond, so a change in that bond at the face changes the value by that alone.", "The cut breaks 11.4 Sn–Te (3.10 to 3.27 Å) and 2.3 Mn–Te (2.95 Å) bonds per nm², for the two new faces together.", "The slab's two sides differ, so its energy and stress are their means, and any pair of numbers is in the order of the terminations.", "The slab's atoms weren't shaken in DFT, so any distortion that orders the orbitals at the face may have been missed. In our tests with a U on six faces whose ions have a choice of orbitals, shaking lowered two surface energies, by 12 and 23%.", "The slab is bare and stoichiometric. A learned potential (PET-OMat) chose its cut and starting positions, from which r²SCAN+rVV10 relaxed it, with its middle held. A reconstruction may have been missed.", "The values leave out spin–orbit coupling.", "The remaining notes are on the crystal's structure and ground state.", "r²SCAN+rVV10 can choose the wrong magnetic order, or give one to a crystal that really has none."], "caution": "The crystal's structure or ground state is in some doubt; see the notes after the results.", "values": {"mean_surface_energy_J_per_m2": 0.38, "ionisation_energy_eV": [4.21, 4.23], "electron_affinity_eV": [3.97, 3.99], "ionisation_energy_hse06_eV": [4.25, 4.27], "electron_affinity_hse06_eV": [3.84, 3.86], "mean_tensile_surface_stress_averaged_over_directions_N_per_m": -0.1, "outer_atoms_move_out_from_slab_middle_A": [{"Te": -0.1}, {"Sn": -0.06}], "moment_within_spheres_of_topmost_atoms_μB": [{"Mn": 4.44}, {"Mn": 4.38}], "their_moment_within_spheres_in_the_crystal_μB": [{"Mn": 4.47}, {"Mn": 4.47}]}, "structure": {"cell": {"a": 9.836, "c": 6.28}, "sites": [["Mn", "2a", 0, 0, 0], ["Sn", "8c", 0.0987, 0.299, 0.5208], ["Te", "2a", 0, 0, 0.5327], ["Te", "8c", 0.0948, 0.2834, 0.0279]], "relaxed_in": "r²SCAN+rVV10", "starting_structure": "a calculated one from the Alexandria database", "slab": {"atoms": 60, "thickness_A": 20.9, "surface_cell": {"a": 7.63, "b": 11.71, "gamma": 77.9}}}, "ground_state": {"method": "r²SCAN+rVV10", "program": "dft", "energy_above_hull_meV_per_atom": 30, "magnetic_order": "antiferromagnetic"}, "notes_on_the_results": {"notes": ["Another cut of this face gives 0.39 J/m², as the mean of its two sides.", "The remaining notes are on the crystal's structure and ground state.", "The ground state's band edges weren't searched for again with spin–orbit coupling, so its gap with that may be too wide.", "Calculated moments can open a gap as narrow as this crystal's in one that is really a metal, as r²SCAN's do in TaSe₂, though a real gap may also be wider."]}, "run_times": {"this_property": ["The learned potential PET-OMat, first guess at the structure, which DFT may not use (20 atoms): 7 s on 4 vCPUs (AMD EPYC).", "The learned potential PET-OMat, screening and relaxations of candidate slabs, 5 runs: from 38 s (at most 96 atoms, 1 face) to 4.5 min (at most 96 atoms, 12 faces) on 16 vCPUs, summing to 10 min.", "r²SCAN+rVV10 single point, 32 runs (spin-polarised): from 36 s (20 atoms, 4×4×4 k-mesh) to 14 min (100 atoms, 9 k-points, cell with vacuum) on 16 vCPUs (Intel Xeon), summing to 2.4 h.", "r²SCAN+rVV10 single point, 2 runs (120 atoms, spin-polarised, cell with vacuum): 18 min (6 k-points) and 88 min (20 k-points) on 32 vCPUs (Intel Xeon).", "r²SCAN+rVV10 relaxation in a fixed cell, 12 runs (spin-polarised, cell with vacuum): from 87 s (40 atoms, 6 k-points, 5 steps) to 10 min (100 atoms, 4 k-points, 5 steps) on 16 vCPUs (Intel Xeon), summing to 51 min.", "r²SCAN+rVV10 single point with band energies, 8 runs (spin-polarised): from 14 s (20 atoms, 18 k-points, bands at 1 k-point) to 33 min (120 atoms, 6 k-points, bands at 14 k-points, cell with vacuum) on 16 vCPUs (Intel Xeon), summing to 2.0 h.", "HSE06 single point with band energies (20 atoms, 18 k-points, bands at 12 k-points, spin-polarised): 2.1 min on 32 vCPUs (Intel Xeon).", "PBEsol+U single point (20 atoms, 6 k-points, spin-polarised): 20 s on 4 vCPUs (AMD EPYC).", "HSE06 single point (20 atoms, 18 k-points, spin-polarised): 8.7 min on 32 vCPUs (AMD EPYC).", "HSE06 single point with band energies, 2 runs (20 atoms, 18 k-points, spin-polarised): 5.0 min (bands at 14 k-points) and 5.0 min (bands at 15 k-points) on 32 vCPUs (AMD EPYC).", "HSE06 single point, 5 runs (spin-polarised, cell with vacuum): from 14 min to 25 min (both of those: 60 atoms, 4 k-points) on 16 vCPUs (Intel Xeon), summing to 95 min.", "Together these used 180 vCPU-hours.", "These runs were for 9 cuts of its faces together."]}}